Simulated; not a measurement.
{"formula": "Cu2HfIn", "space_group": "Fm-3m", "property": "phonon-limited electrical resistivity", "method": {"name": "Harmonic phonons and their coupling to the electrons by linear response in r²SCAN, without spin–orbit coupling, and then the Boltzmann equation, whose result our own script scales to the converged plasma energy", "program": "dft", "known_error": "In our tests it gave 0.35 to 1.6 times the measured resistivities of 37 compounds, and typically 0.85 times."}, "notes": ["The mesh of phonons stands for a supercell 13 Å wide. The electrons' smearing of 0.4 eV, with which the phonons were calculated, can hide a weak charge-density wave. For the sums over the Fermi surface, the phonons and their coupling were interpolated onto a much denser mesh.", "The wire is a square one along an edge of the cubic cell, whose walls scatter every electron diffusely. Wires in other directions may differ: in our two tests on cubic metals, they gave up to 7% more in NiAl, and about twice as much in ReO₃.", "In our tests on 20 superconductors, λ in r²SCAN was typically 1.5 times the value inferred from experiment."], "caution": "Some of these results are doubtful; see the notes after them.", "values": {"resistivity_300K_microohm_cm": 13, "resistivity_rise_300K_percent_per_K": 0.35, "resistivity_77K_microohm_cm": 2.5, "resistivity_of_8nm_wire_along_best_of_three_axes_300K_microohm_cm": 23, "current_weighted_mean_free_path_300K_nm": 10, "drude_lifetime_300K_fs": 12, "electronic_thermal_conductivity_by_wiedemann_franz_300K_W_per_m_K": 58, "plasma_energy_eV": 5.6, "root_mean_square_fermi_speed_1e6_m_per_s": 0.8, "states_of_both_spins_at_fermi_level_per_eV_per_atom": 0.3, "electron_phonon_coupling_lambda": 0.3, "transport_electron_phonon_coupling": 0.34, "phonon_energy_below_which_half_of_the_transport_coupling_lies_meV": 10, "phonon_energy_below_which_half_of_the_resistivity_at_77K_lies_meV": 9.8}, "structure": {"cell": {"a": 6.349}, "sites": [["Cu", "8c", 0.25, 0.25, 0.25], ["Hf", "4a", 0, 0, 0], ["In", "4b", 0.5, 0.5, 0.5]], "relaxed_in": "r²SCAN", "starting_structure": "a calculated one from the Materials Project"}, "ground_state": {"method": "r²SCAN", "program": "dft", "energy_above_hull_meV_per_atom": 0, "magnetic_order": "none"}, "notes_on_the_results": {"notes": ["In μΩ cm, the resistivity is 1207 times the transport coupling, λ_tr, over the square of the plasma energy in eV, times 0.98 for how fully 300 K excites the phonons, and times 0.98 for the rest: the current favours the states that scatter least, and the bands change within kT of the Fermi level. The rise with temperature and the value at 77 K are by Ziman's formula, which at 77 K lay 10 to 80% above the full Boltzmann equation in our tests.", "The mean free path isn't scaled to the converged plasma energy, and its convergence with the mesh for the Fermi surface wasn't checked. With an eighth of the points on the mesh for the Fermi surface, the resistivity comes out 1% higher, and the wire's differs by 1%. The full mesh's density of states is within 3% of the converged one. The phonons' own mesh wasn't refined. The phonons were calculated directly at none of the wavevectors that would double the primitive cell, so an instability there could be missed."]}, "run_times": {"this_property": ["r²SCAN single point (4 atoms, 5×5×5 k-mesh): 4 s on 4 vCPUs (Intel Xeon 6975P-C).", "r²SCAN relaxation, 2 runs (4 atoms): 4 s (9×9×9 k-mesh, 3 steps) and 11 s (15×15×15 k-mesh, 2 steps) on 4 vCPUs.", "r²SCAN DFPT electron–phonon coupling with its ground state, Boltzmann resistivity and Eliashberg equations (4 atoms, 9×9×9 k-mesh, 3×3×3 q-mesh, 22×22×22 fine k- and q-mesh): 11 min on 16 vCPUs (AMD EPYC).", "Together these used 2.9 vCPU-hours."]}}